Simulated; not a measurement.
{"formula": "Ru2ZrIn", "space_group": "Fm-3m", "property": "Mössbauer parameters", "of": {"nucleus": "99Ru"}, "method": {"name": "r²SCAN", "program": "dft", "known_error": "In our tests its isomer shifts missed 11 measured ones by 0.06 mm/s on average, of a range of 1.9."}, "notes": ["The parameters are for atoms at rest. Velocities are for the γ ray of 89.4 keV.", "The isomer shift is against Ru metal, from the density at the nucleus by a straight line that is fitted to the measured shifts of 11 sites. Four of those are complex ions, which we calculated in salts of our own choice."], "values": {"sites": {"Ru": {"isomer_shift_mm_per_s": -0.47, "quadrupole_coupling_mm_per_s": 0}}}, "structure": {"cell": {"a": 6.45}, "sites": [["Ru", "8c", 0.25, 0.25, 0.25], ["Zr", "4a", 0, 0, 0], ["In", "4b", 0.5, 0.5, 0.5]], "relaxed_in": "r²SCAN", "starting_structure": "a calculated one from the Alexandria database"}, "ground_state": {"method": "r²SCAN", "program": "dft", "energy_above_hull_meV_per_atom": 24, "magnetic_order": "none"}, "notes_on_the_results": {"notes": ["By Löwdin's projections, Ru's d orbitals hold 7.51 electrons. These counts move charge from anions to cations, so they compare only between sites with like neighbours, and to about 0.03 electron."]}, "run_times": {"this_property": ["r²SCAN single point with electric field gradients, 2 runs (4 atoms): 10 s (18×18×18 k-mesh) and 18 s (25×25×25 k-mesh) on 4 vCPUs (AMD EPYC).", "r²SCAN single point (4 atoms, 15×15×15 k-mesh): 9 s on 4 vCPUs (AMD EPYC).", "Together these used 2.5 vCPU-minutes."]}}